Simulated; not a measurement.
{"formula": "KNbS2", "space_group": "P6_3/mmc", "property": "electronic permittivity and Born charges", "method": {"name": "HSE06 perturbation theory, with the ions held, on the structure from r²SCAN", "program": "dft", "known_error": "In our tests of HSE06 on 19 crystals without moments, the electronic permittivity was typically 2% from the measured one, and at worst 35% too low."}, "notes": ["The indices and the reflectance, at normal incidence, hold well below the gap and above the vibrations, and the polarisability is by Clausius and Mossotti's relation. A single permittivity is a mean over directions, and the single index and the reflectance follow from the mean electronic permittivity. The principal indices are listed lowest first, and the birefringence is their spread.", "Tensors have x along a and y in the plane of a and b, and a Born tensor is that of the atom at its site's listed position, with a row for each direction of the field.", "The structure's stability wasn't tested in HSE06."], "caution": "Some of these results are doubtful; see the notes after them.", "values": {"electronic_permittivity": 10.0, "refractive_index": 3.17, "principal_refractive_indices": [2.244, 3.541, 3.541], "birefringence": 1.297, "reflectance_below_the_gap": 0.271, "electronic_polarisability_Å3_per_formula_unit": 14.5, "electronic_permittivity_tensor": [[12.5, 0, 0], [0, 12.5, 0], [0, 0, 5.04]], "born_charges_e": [{"site": "K", "mean": 1.26, "tensor": [[0.86, 0, 0], [0, 0.86, 0], [0, 0, 2.08]]}, {"site": "Nb", "mean": -0.24, "tensor": [[-0.28, 0, 0], [0, -0.28, 0], [0, 0, -0.15]]}, {"site": "S", "mean": -0.51, "tensor": [[-0.29, 0, 0], [0, -0.29, 0], [0, 0, -0.96]]}]}, "structure": {"cell": {"a": 3.463, "c": 15.542}, "sites": [["K", "2a", 0, 0, 0], ["Nb", "2b", 0, 0, 0.25], ["S", "4f", "1/3", "2/3", 0.1512]], "relaxed_in": "r²SCAN", "starting_structure": "a calculated one from the Materials Project"}, "ground_state": {"method": "r²SCAN", "program": "dft", "energy_above_hull_meV_per_atom": 0, "magnetic_order": "none"}, "notes_on_the_results": {"notes": ["Where the gap without exact exchange is narrow or closed, as it is here, HSE06's electronic permittivity can be far off.", "The remaining notes are on the crystal's structure and ground state.", "At its size, the gap in r²SCAN is typically 20 to 40% too narrow, by our tests, and can be under half the real one."]}, "run_times": {"this_property": ["HSE06 single point (8 atoms, 98 k-points): 10 s on 16 vCPUs (AMD EPYC).", "HSE06 DFPT permittivity and Born charges with their ground state (8 atoms, 98 k-points, 128-point k-mesh for the field's response in a reduced basis, 1,296-point k-mesh for the sum of the electric susceptibility, 16-point k-mesh for the exact exchange in that response): 9.0 min on 32 vCPUs (Intel Xeon).", "Together these used 4.8 vCPU-hours."]}}